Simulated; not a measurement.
{"formula": "LaAgO2", "space_group": "P6_3/mmc", "property": "Seebeck coefficient against doping and temperature", "of": {"carriers": "holes"}, "method": {"name": "Boltzmann equation at a constant relaxation time, on HSE06's bands with spin–orbit coupling", "program": "The DFT code and BoltzTraP2 26.3.1", "known_error": "In our only tests with gaps over 1 eV in r²SCAN, on three oxides and TiCoSb, whose gaps reach 2.2 eV, it fell short of all 14 measured coefficients, typically by a third. Our tests had bands that were fitted to HSE06's levels at fewer k-points. Our checks add no k-points between the lines that a note describes, so a value can occasionally be off by several times what they show, above all where many bands cross near an edge, as in a supercell."}, "notes": ["Each mass is that of one parabolic band with as many holes and the same conductivity or Seebeck coefficient.", "The values without an axis are for grains of all orientations side by side.", "While one sign of carrier conducts, the coefficient depends on how the relaxation time changes with energy, and not on its length. The second set of values has scattering in proportion to the density of states, which in doped crystals missed measurements by more, nearly always falling short, and sometimes had the wrong sign.", "Doping only moves the Fermi level in the static crystal's bands, which is crude at 10²¹ per cm³. Phonon drag and polarons are left out, and whether the crystal can be so doped or so heated isn't calculated.", "The remaining notes are on the crystal's structure and ground state.", "r²SCAN puts Cu's and Ag's filled d levels too high, so such a compound's gap is typically 0.8 to 1.5 eV too narrow, and can close."], "caution": "Some of these results are doubtful; see the notes after them.", "values": {"net_doping_per_cm3": [1e+18, 1e+19, 1e+20, 1e+21], "seebeck_coefficient_microvolt_per_K": {"300 K": [770, 572, 374, 175], "600 K": [821, 622, 424, 225], "900 K": [856, 657, 459, 260]}, "seebeck_coefficient_with_scattering_by_density_of_states_microvolt_per_K": {"300 K": [766, 568, 370, 177], "600 K": [819, 620, 422, 222], "900 K": [844, 646, 447, 247]}, "seebeck_coefficient_by_axis_microvolt_per_K": {"a": {"300 K": [770, 572, 373, 175], "600 K": [819, 621, 422, 222], "900 K": [848, 649, 451, 252]}, "c": {"300 K": [773, 574, 376, 176], "600 K": [835, 637, 438, 242], "900 K": [905, 707, 509, 315]}}, "conductivity_over_relaxation_time_1e18_per_ohm_m_s": {"300 K": [0.011, 0.11, 1.1, 11], "600 K": [0.01, 0.1, 1.0, 10], "900 K": [0.0095, 0.095, 0.95, 9.3]}, "conductivity_over_relaxation_time_by_axis_1e18_per_ohm_m_s": {"a": {"300 K": [0.015, 0.15, 1.5, 15], "600 K": [0.014, 0.14, 1.4, 14], "900 K": [0.012, 0.12, 1.2, 12]}, "c": {"300 K": [0.0038, 0.038, 0.38, 3.8], "600 K": [0.0036, 0.036, 0.36, 3.6], "900 K": [0.0038, 0.038, 0.38, 3.9]}}, "fermi_level_below_the_valence_band_top_eV": {"300 K": [-0.17, -0.11, -0.05, 0.02], "600 K": [-0.39, -0.27, -0.15, -0.02], "900 K": [-0.62, -0.44, -0.26, -0.08]}, "conductivity_mass_in_electron_masses": {"300 K": [2.5, 2.5, 2.5, 2.5], "600 K": [2.7, 2.7, 2.7, 2.8], "900 K": [3.0, 3.0, 3.0, 3.0]}, "seebeck_mass_in_electron_masses": {"300 K": [8.5, 8.5, 8.5, 7.7], "600 K": [6.3, 6.3, 6.3, 5.9], "900 K": [5.5, 5.5, 5.5, 5.3]}, "highest_power_factor_over_relaxation_time_1e10_W_per_m_K2_s": {"300 K": 34, "600 K": 51, "900 K": 63}, "doping_at_that_power_factor_per_cm3": {"300 K": 1e+21, "600 K": 1e+21, "900 K": 1e+21}, "seebeck_coefficient_at_that_power_factor_microvolt_per_K": {"300 K": 175, "600 K": 225, "900 K": 260}, "gap_of_these_bands_eV": 4.19}, "structure": {"cell": {"a": 3.82, "c": 12.306}, "sites": [["Ag", "2c", "1/3", "2/3", 0.25], ["La", "2a", 0, 0, 0], ["O", "4f", "1/3", "2/3", 0.0843]], "relaxed_in": "r²SCAN", "starting_structure": "a calculated one from the Materials Project"}, "ground_state": {"method": "r²SCAN", "program": "dft", "energy_above_hull_meV_per_atom": 23, "magnetic_order": "none"}, "notes_on_the_results": {"notes": ["HSE06's levels were calculated at every k-point. A rough fit to them, from r²SCAN's bands, served only to choose the first of those k-points.", "The bands have a gap of 4.19 eV, against a gap of 3.23 eV in r²SCAN with spin–orbit coupling. HSE06 places f bands only roughly, so these results would be unreliable if the narrow f bands of La lay near a band edge, which this calculation doesn't tell.", "The sums count the calculated bands' states within 1.2 eV of the band edges, with BoltzTraP2's limit on the Fermi function's argument (fd._FD_XMAX) set to 60. For the second set, our script finds the mean squared velocity at each energy in bins of 0.005 meV, on up to eight randomly shifted k-meshes.", "BoltzTraP2 interpolated the bands from 245 k-points that symmetry leaves distinct, and misses further points near the edges by about 1 meV. The crystal's lattice planes lie up to 12.3 Å apart, so each k-point near a band edge was put on a line of 12 across the zone, at right angles to those planes. As a check, the sums were repeated with lines of half as many, and with a Fourier series that is smoother from one line to the next, each time with other random shifts. That changes the given tables of Seebeck coefficients and conductivities by 4% or less, with a coefficient's size taken as at least 86 μV/K and at most 500.", "The highest power factor is sought among the dopings of 10¹⁷ to 10²¹ per cm³ that give the coefficient the carriers' own sign, and leave the Fermi level within 0.5 eV of the gap. At 300, 600 and 900 K it is still rising at one of those limits."]}, "run_times": {"this_property": ["r²SCAN+SOC single point with band energies, 4 runs (8 atoms, 72 k-points): from 10 s (bands at 28 k-points) to 12 s (bands at 44 k-points) on 16 vCPUs (AMD EPYC), summing to 44 s.", "r²SCAN+SOC single point with band energies (8 atoms, 72 k-points, bands at 10 k-points): 17 s on 4 vCPUs (AMD EPYC).", "Gaussian-process model of a hybrid's correction to the bands, 4 runs: 1 to 2 s each on 4 vCPUs (AMD EPYC), summing to 6 s.", "HSE06+SOC single point with band energies, 3 runs (8 atoms, 50 k-points, light settings): from 71 s (bands at 12 k-points) to 85 s (bands at 18 k-points) on 16 vCPUs (AMD EPYC), summing to 4.0 min.", "HSE06+SOC single point with band energies, 3 runs (8 atoms, 50 k-points, light settings): from 4.5 min (bands at 91 k-points) to 9.5 min (bands at 120 k-points) on 16 vCPUs (Intel Xeon), summing to 20 min.", "BoltzTraP2, band interpolation and Boltzmann transport, 3 runs (8 atoms, 9 bands): from 31 s (245 irreducible k-points) to 32 s (167 irreducible k-points) on 4 vCPUs (AMD EPYC), summing to 94 s.", "Together these used 6.7 vCPU-hours."]}}